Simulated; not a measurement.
{"formula": "C5H11NO5", "space_group": "Cc", "property": "relaxed structure and formation energy", "method": {"name": "r²SCAN+rVV10", "program": "dft", "known_error": "On molecular and organic crystals with hydrogen in our tests, none with a Hubbard U, it put 14 formation energies 0.1 eV per atom below their measured enthalpies, and made volumes 5% too small, on average. Its competing phases and elements may have used any of our builds. Put on one zero, their energies agreed within 0.13 meV per atom in nine of ten, but about one magnetic run in fifty ended in another state."}, "notes": ["The hull is built from a list of measured and predicted phases of these elements, in the same method. Most of those were relaxed by a learned potential and then loosely by DFT, which in a few left the potential's cell as it was.", "The formation energy leaves out zero-point energy, which matters with so much hydrogen, and in our tests those of compounds rich in N–H bonds lay 0.06 to 0.19 eV per atom below their measured enthalpies.", "The cohesive energy is relative to free atoms, and not to free molecules.", "An organic compound can lie far above the hull and still keep, since its bonds change only over high barriers.", "The groups are judged by their atoms' distances, and leave out bonds to metals.", "A label such as C1 counts that element's sites, in the structure's order.", "The formation energy is relative to graphite, H₂ molecules, O₂ molecules and N₂ molecules.", "Our list of phases has no other structure of this formula, so none was compared.", "In a crystal of molecules, the gap in r²SCAN+rVV10 was typically 35 to 45% narrower than by G₀W₀ in our tests."], "structure": {"cell": {"a": 9.204, "b": 10.553, "c": 7.815, "beta": 112.62}, "sites": [["C", "4a", 0, 0.035, 0], ["C", "4a", 0.0672, 0.2638, 0.0188], ["C", "4a", 0.0754, 0.3165, 0.2043], ["C", "4a", 0.1219, 0.3121, 0.7374], ["C", "4a", 0.16, 0.3463, 0.9374], ["H", "4a", 0.051, 0.0594, 0.5163], ["H", "4a", 0.1275, 0.4457, 0.9404], ["H", "4a", 0.1924, 0.1095, 0.9633], ["H", "4a", 0.2022, 0.117, 0.1805], ["H", "4a", 0.193, 0.323, 0.5374], ["H", "4a", 0.2864, 0.338, 1.0165], ["H", "4a", 0.3685, 0.0292, 0.4848], ["H", "4a", 0.3737, 0.056, 0.8237], ["H", "4a", 0.4172, 0.4507, 0.3582], ["H", "4a", 0.4406, 0.4521, 0.5952], ["H", "4a", 0.4442, 0.2392, 0.4236], ["O", "4a", 0.007, 0.2489, 0.647], ["O", "4a", 0.1725, 0.2667, 0.3489], ["O", "4a", 0.2233, 0.3562, 0.6706], ["O", "4a", 0.3006, 0.014, 0.8696], ["O", "4a", 0.4861, 0.0916, 0.6955], ["N", "4a", 0.1272, 0.1307, 0.0434]], "relaxed_in": "r²SCAN+rVV10", "before_relaxation": {"source": "a measured one from the Crystallography Open Database", "space_group": "Cc", "cell": {"a": 9.282, "b": 10.803, "c": 7.887, "beta": 111.45}, "sites": [["C", "4a", 0, 0.0389, 0], ["C", "4a", 0.067, 0.2633, 0.0112], ["C", "4a", 0.0758, 0.3173, 0.1947], ["C", "4a", 0.1219, 0.3067, 0.7291], ["C", "4a", 0.1601, 0.3417, 0.9267], ["H", "4a", 0.0457, 0.042, 0.5187], ["H", "4a", 0.1307, 0.431, 0.9327], ["H", "4a", 0.1807, 0.117, 0.9767], ["H", "4a", 0.1867, 0.121, 0.1557], ["H", "4a", 0.1927, 0.324, 0.5547], ["H", "4a", 0.2717, 0.331, 0.9887], ["H", "4a", 0.3607, 0.021, 0.4587], ["H", "4a", 0.3667, 0.046, 0.8197], ["H", "4a", 0.4297, 0.45, 0.3747], ["H", "4a", 0.4387, 0.443, 0.5717], ["H", "4a", 0.4637, 0.2411, 0.4317], ["O", "4a", 0.0122, 0.241, 0.6465], ["O", "4a", 0.1706, 0.2678, 0.3363], ["O", "4a", 0.2176, 0.3531, 0.6572], ["O", "4a", 0.3027, 0.0148, 0.8654], ["O", "4a", 0.4896, 0.0918, 0.6869], ["N", "4a", 0.1264, 0.1325, 0.0388]]}}, "values": {"formation_energy_eV_per_atom": -0.655, "energy_above_hull_meV_per_atom": 112, "cohesive_energy_eV_per_atom": 4.44, "band_gap_eV": 5.6, "gap_is_direct": false, "least_direct_gap_eV": 5.62, "density_g_per_cm3": 1.57, "volume_Å3_per_atom": 7.96, "magnetic_order": "none", "covalent_groups_of_non_metals_per_formula_unit": {"C5H9NO4": 1, "H2O": 1}, "dimensions_of_bonding": 0, "is_polar": true, "nearest_neighbours_Å": {"H–O": 0.98, "H–N": 1.04, "C–H": 1.09, "C–O": 1.22}, "neighbours": {"C1": "3 H at 1.09 Å and 1 N at 1.48 Å", "C2": "1 H at 1.09 Å, 1 N at 1.49 Å and 2 C at 1.52 and 1.53 Å", "C3 and C4": "2 O at 1.22 to 1.32 Å (124 to 127° apart) and 1 C at 1.51 to 1.53 Å", "C5": "2 H at 1.09 Å (108° apart) and 2 C at 1.51 and 1.52 Å (C–C–C 111°)", "H1, H2, H6, H9, H10 and H11": "1 C at 1.09 Å", "H3 and H4": "1 N at 1.04 Å, facing 1 O at 1.76 to 1.97 Å (N–H···O 143 to 157°)", "H5, H7 and H8": "1 O at 0.98 to 1.03 Å, facing 1 O at 1.53 to 1.74 Å (O–H···O 162 to 175°)", "O1, O2 and O5": "1 C at 1.22 to 1.26 Å", "O3": "1 H at 1.03 Å and 1 C at 1.32 Å", "O4": "2 H at 0.98 and 0.99 Å (105° apart)", "N": "2 H at 1.04 Å (106° apart) and 2 C at 1.48 and 1.49 Å (C–N–C 113°)"}, "lowest_mixture_of_other_formulas": [{"formula": "H2O", "space_group": "R-3", "share_of_atoms": 0.409, "formation_energy_eV_per_atom": -1.067, "structure_is_from": "the Materials Project"}, {"formula": "(NH4)2CO3·H2O", "space_group": "Pnma", "share_of_atoms": 0.386, "formation_energy_eV_per_atom": -0.855, "structure_is_from": "OQMD"}, {"formula": "C", "share_of_atoms": 0.204}], "energy_above_that_mixture_meV_per_atom": 112}, "measured": ["Measured at 122 K: a = 9.282 Å, b = 10.803 Å, c = 7.887 Å and β = 111.45° (Madsen and Pattison, Acta Crystallographica C, 2000; COD 2011293). The relaxed volume is 4.8% smaller. In the measured cell, the relaxed fractional coordinates put every atom but H within 0.11 Å of its measured place, and every H within 0.25 Å. A measured place of H is often rough, above all where it was found with X-rays, which hardly see H and put it too near the atom that it is bonded to.", "Measured: volume 8.36 Å³/atom (122 K, diffraction)."], "notes_on_the_results": {"notes": ["DFT reaches this structure both by itself and after a learned potential has taken the relaxation's first steps. No distortion of lower symmetry was looked for, except any that an order of spins or orbitals brings, so the crystal may be unstable against one.", "The strongest bonds, judged by their lengths, form separate C₅H₉O₄N and H₂O groups, and the shortest contact between those is H–O at 1.53 Å. That joins two of one kind of part, and not parts of different kinds. Between atoms other than H it is O–O at 2.55 Å.", "The relaxed crystal is itself among the listed phases, and the Materials Project or the COD lists a sample in its space group.", "No moments survive from a start with parallel spins.", "The band gap is indirect, from the zone-boundary point k = (0.5, 0.5, −0.5) to a point near k = (0.33, 0, −0.17). The least direct gap lies at the zone-boundary point k = (0.5, 0.5, −0.5). Here k is in the reciprocal axes of the conventional cell."]}, "run_times": {"relaxation_and_ground_state": ["The learned potential PET-MAD, first guess at the structure, which DFT may not use (44 atoms): 34 s on 4 vCPUs (AMD EPYC).", "r²SCAN+rVV10 single point, 2 runs (44 atoms, spin-polarised): 13 s (32 k-points) and 15 s (36 k-points) on 16 vCPUs (AMD EPYC).", "r²SCAN+rVV10 relaxation, 4 runs (44 atoms): from 16 s (18 k-points, 9 steps) to 28 s (36 k-points, 12 steps) on 16 vCPUs (AMD EPYC), summing to 79 s.", "r²SCAN+rVV10 single point with band energies, 3 runs (44 atoms, 36 k-points): from 12 s (bands at 26 k-points) to 22 s (bands at 60 k-points) on 16 vCPUs (AMD EPYC), summing to 55 s.", "Together these used 45 vCPU-minutes."]}}